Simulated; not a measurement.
{"formula": "CsHgBr3", "space_group": "P3_121", "property": "refractive index and optical absorption", "method": {"name": "r²SCAN+rVV10 by independent particles, moved to HSE06's gap, without excitons, local fields, phonons or spin–orbit coupling", "program": "dft", "known_error": "In our tests on 54 crystals with direct gaps over 1.2 eV, it missed the refractive index measured below the gap by 3% on average, while Abbe numbers were about a quarter too high, and absorption near the edge was often only half the measured."}, "notes": ["If p, d or f levels of Hg form a band edge, spin–orbit coupling mixes them, which can brighten a weak or forbidden transition, though not one that parity forbids.", "The onsets share the error of HSE06's gap. In our tests on 150 semiconductors to which it gave 1 to 4 eV, HSE06 missed the measured gap by 0.3 eV on average, and was up to about 1 eV too narrow in ionic ones.", "The remaining notes are on the crystal's structure and ground state.", "The gap of a halide in r²SCAN+rVV10 is typically 25 to 35% too narrow, by our tests."], "caution": "Some of these results are doubtful; see the notes after them.", "structure": {"cell": {"a": 8, "c": 9.722}, "sites": [["Cs", "3a", 0.3018, 0, "1/3"], ["Hg", "3b", 0.3299, 0, "5/6"], ["Br", "3a", 0.7902, 0, "1/3"], ["Br", "6c", 0.2429, 0.7341, 0.0092]], "relaxed_in": "r²SCAN+rVV10", "starting_structure": "a calculated one from the Materials Cloud three-dimensional crystals database, as copied in the data set Massive Atomic Diversity"}, "values": {"refractive_index_at_long_wavelengths": 2.01, "electronic_permittivity": 4.04, "refractive_index_at_589_nm": 2.15, "refractive_index_at_589_nm_by_polarisation": {"across c": 2.12, "along c": 2.2}, "birefringence_at_long_wavelengths": 0.066, "birefringence_at_589_nm": 0.077, "abbe_number": null, "onset_of_direct_absorption_at_1_per_μm_eV": 2.54, "onset_above_band_gap_eV": 0.47, "onset_of_direct_absorption_at_10_per_μm_eV": 3.1, "direct_absorption_at_589_nm_per_μm": 0, "efficiency_of_an_ideal_solar_cell_0.5_μm_thick_by_direct_absorption_percent": 9.5}, "ground_state": {"method": "r²SCAN+rVV10", "program": "dft", "energy_above_hull_meV_per_atom": 0, "magnetic_order": "none"}, "notes_on_the_results": {"notes": ["Every transition is moved up by 0.59 eV, which makes the least direct gap 2.39 eV, as in HSE06. The band gap in HSE06 is 2.07 eV, and without phonons nothing is absorbed between the two.", "The transition across r²SCAN+rVV10's least direct gap, at Γ, is weak: its Kane energy 2|p|²/m is 0.01 eV, as a mean over polarisations (0.02 across c and 0.00 along c). That is summed over the 2 transitions within about 0.03 eV of the lowest. The first transition at that point whose mean Kane energy is 1 eV or more lies 0.88 eV higher.", "The polarisations' onsets lie close together: their spread, from where one reaches 1 per μm to where all do, is 0.08 eV.", "Up to 9 eV, the mean ε₂, smoothed, has peaks of 3.0 at 4.3 eV and 2.8 at 5.2 eV.", "The mean index rises by 0.1935 from 656 to 486 nm, for an Abbe number of 5.9, which doesn't count, since the crystal absorbs at or near those wavelengths.", "Sunlight (AM1.5G) offers 13.1 mA/cm² above the band gap of 2.07 eV, of which a film 500 nm thick on a mirror, with no reflection at its front, absorbs 5.9 by direct transitions. With only the radiative loss of a perfect absorber with that gap, a film's efficiency would be 9.5%. With so indirect a gap a real film also absorbs with a phonon's help, as silicon does, and could be far more efficient.", "Spin–orbit coupling, which is left out, narrows the least direct gap by 0.08 eV, and may move the onsets by as much."]}, "run_times": {"this_property": ["HSE06 single point with band energies (15 atoms, 18 k-points, bands at 2 k-points): 40 s on 16 vCPUs (AMD EPYC).", "r²SCAN+rVV10 single point with independent-particle optics, 2 runs (15 atoms, 36 k-points): 40 s (1 k-point for the optics, 31 empty bands) and 13 min (92 empty bands) on 4 vCPUs (AMD EPYC).", "Together these used 64 vCPU-minutes."]}}